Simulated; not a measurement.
{"formula": "FeI2", "space_group": "C2/m", "property": "lattice thermal conductivity", "of": {"temperature_K": 300}, "method": {"name": "the phonons' Boltzmann equation with three-phonon, four-phonon and isotope scattering but none by spins, and wave-like tunnelling between branches, on forces from r²SCAN+U+rVV10", "program": "The DFT code, phono3py 4.13 and FourPhonon 1.3, with our own scripts for the force constants", "known_error": "In our test of r²SCAN+rVV10 near 300 K on 14 crystals of layers or chains, and none of molecules, it was typically a factor of 1.4 from the measured value, and mostly too high. None of those was a metal or a magnet, or held hydrogen."}, "notes": ["The conductivity is a mean over directions, for the perfect lattice as it is at 0 K, whether or not that survives to this temperature.", "The force constants were fitted to the forces in 156 randomly displaced supercells, with Born charges found by perturbation theory with PBEsol+U, on the crystal as relaxed in that, with a U of 3.5 eV on Fe.", "Across weak bonds the value is the least sure: in three layered crystals, other random supercells moved it by 11 to 24%, and the ratio of the best direction to the worst by up to 37%.", "The forces are those of the antiferromagnetic state that was calculated, at 0 K. Heat that the spins carry is left out, and so is their scattering of phonons. That scattering would lower the lattice's part, above all where the spins are disordered. In our test at 300 K, MnF₂, MnO and MnTe, and NiO and Fe₂O₃ with a U, came out at 0.7 to 1.4 times their measured conductivities, but Cr₂O₃ at 3.4 times.", "The strongest bonds set the cubic forces' share, which says little of a loosely held atom.", "The carriers' medians are weighted by the heat that each mode carries, and that of the free path needn't be the product of the other two. These medians follow whichever modes still carry the heat, so more scattering can raise them.", "The carriers' speed along a direction is only its part that way, and the figures that name no direction are of the mean.", "Branches are counted from the lowest at each wavevector.", "The phonons' mesh has 6,006 wavevectors, and a listed mode's share of the heat is that of all its equivalent wavevectors together. The modes nearest Γ also stand for the longer waves that the mesh misses, so their shares, and those of the lowest frequencies, depend on the mesh.", "Tunnelling between branches is in the conductivity, and is left out of the shares of the heat and of the medians.", "The heat capacity and the diffusivity too are the vibrations' alone.", "Wavevectors q are in the reciprocal axes of the conventional cell.", "The values leave out spin–orbit coupling.", "The remaining notes are on the crystal's structure and ground state.", "In our tests on five chlorides and bromides, the gap in r²SCAN with a U was up to 1.5 eV too narrow.", "With spin–orbit coupling a gap in r²SCAN+U+rVV10 is usually too narrow, so it needn't be nearer the real one than the gap without.", "r²SCAN+U+rVV10 can choose the wrong magnetic order, or give one to a crystal that really has none.", "With a U, an order of the d orbitals can distort a crystal far more than it really does."], "caution": "Some of these results are doubtful; see the notes after them.", "values": {"conductivity_W_per_m_K": 1.8, "conductivity_by_axis_W_per_m_K": {"a": 2.5, "b": 2.2, "c": 0.61}, "isotopically_pure_conductivity_W_per_m_K": 1.8, "conductivity_in_100_nm_grains_W_per_m_K": 1.5, "conductivity_by_axis_within_one_100_nm_grain_W_per_m_K": {"a": 2.1, "b": 1.9, "c": 0.38}, "frequency_below_which_heat_is_carried_in_100_nm_grains_cm-1": {"50%": 47, "90%": 84}, "percent_of_heat_by_the_lowest_three_branches_in_100_nm_grains": 84, "lattice_thermal_diffusivity_mm2_per_s": 1.4, "isochoric_heat_capacity_MJ_per_m3_K": 1.25, "heat_carriers": {"median_free_path_nm": 9.8, "median_speed_km_per_s": 1.6, "median_lifetime_ps": 5.5, "percent_of_heat_capacity_that_carries_half_the_heat": 4.7}, "heat_carriers_along_the_best_direction": {"median_speed_km_per_s": 1.4, "median_lifetime_ps": 4.9, "percent_of_heat_capacity_that_carries_half_the_heat": 3.7}, "heat_carriers_along_the_worst_direction": {"median_speed_km_per_s": 1.1, "median_lifetime_ps": 26, "percent_of_heat_capacity_that_carries_half_the_heat": 0.19}, "frequency_below_which_heat_is_carried_cm-1": {"50%": 40, "90%": 80}, "percent_of_heat_by_frequency_cm-1": {"0 to 10": 6, "10 to 20": 15, "20 to 30": 16, "30 to 40": 13, "40 to 50": 11, "50 to 60": 13, "60 to 70": 10, "70 to 80": 6, "80 to 90": 4, "90 to 100": 2, "over 100": 4}, "percent_of_heat_by_branch": {"1": 28, "2": 27, "3": 32, "4": 5, "5": 4, "6": 1, "7 to 9": 3}, "modes_that_carry_the_most_heat": [{"branch": 3, "at": "q = (0, 0, 1/13)", "equivalent_wavevectors": 2, "frequency_cm-1": 8, "speed_km_per_s": 2.1, "lifetime_ps": 230, "percent_of_heat": 1.6}, {"branch": 3, "at": "q = (0, 1/21, 0)", "equivalent_wavevectors": 2, "frequency_cm-1": 11, "speed_km_per_s": 2.8, "lifetime_ps": 100, "percent_of_heat": 1.2}, {"branch": 3, "at": "q = (0, 1/21, 1/13)", "equivalent_wavevectors": 4, "frequency_cm-1": 13, "speed_km_per_s": 2.5, "lifetime_ps": 56, "percent_of_heat": 0.9}, {"branch": 3, "at": "q = (1/11, 0, 0)", "equivalent_wavevectors": 2, "frequency_cm-1": 14, "speed_km_per_s": 3.2, "lifetime_ps": 46, "percent_of_heat": 0.9}, {"branch": 1, "at": "q = (0, 1/21, 1/13)", "equivalent_wavevectors": 4, "frequency_cm-1": 8, "speed_km_per_s": 1.5, "lifetime_ps": 140, "percent_of_heat": 0.8}, {"branch": 3, "at": "q = (1/11, 1/21, 0)", "equivalent_wavevectors": 4, "frequency_cm-1": 19, "speed_km_per_s": 3.2, "lifetime_ps": 26, "percent_of_heat": 0.7}, {"branch": 3, "at": "q = (1/11, 0, −1/13)", "equivalent_wavevectors": 2, "frequency_cm-1": 15, "speed_km_per_s": 3.0, "lifetime_ps": 52, "percent_of_heat": 0.7}, {"branch": 3, "at": "q = (1/11, 1/21, 1/13)", "equivalent_wavevectors": 4, "frequency_cm-1": 20, "speed_km_per_s": 3.1, "lifetime_ps": 28, "percent_of_heat": 0.6}], "heat_capacity_weighted_anharmonic_linewidth_percent_of_frequency": 4.1, "cubic_forces_at_classical_thermal_displacements_percent_of_harmonic": 23, "four_phonon_percent_of_heat_carrying_phonons_scattering": 8, "tunnelling_percent_of_conductivity": 4}, "structure": {"cell": {"a": 6.956, "b": 4.119, "c": 6.773, "beta": 90.5}, "sites": [["Fe", "2a", 0, 0, 0], ["I", "4i", 0.3326, 0, 0.2397]], "relaxed_in": "r²SCAN+U+rVV10 (U = 2.5 eV on Fe)", "starting_structure": "a calculated one from the Materials Project"}, "ground_state": {"method": "r²SCAN+U+rVV10", "program": "dft", "energy_above_hull_meV_per_atom": 0, "magnetic_order": "antiferromagnetic"}, "notes_on_the_results": {"notes": ["Those differ slightly, which adds to the error of any difference between the runs, and can by itself fail a check.", "The conductivity would be 9% higher without four-phonon scattering, and 2% lower in the relaxation-time approximation.", "Our own correction for the longest sound waves, which phono3py's mesh samples poorly, gives 5% of the conductivity.", "The grains' walls are taken to scatter every phonon. The conductivity in grains includes 0.06 W/(m K) of tunnelling, which was calculated again with the walls' scattering added to the modes' widths. The values by axis within one grain include tunnelling.", "Tunnelling isn't calculated again for the mean values without four-phonon scattering and with one isotope of each element, but is held at 0.06 W/(m K).", "By the fitted force constants, the lowest optical mode at Γ is 66 cm⁻¹, moving the atoms mostly along a, with 100% of its kinetic energy on I; and the lowest mode of the waves that double the cell, at q = (0, 0, 1/2), is 18 cm⁻¹, moving the atoms mostly along a, with 80% of its kinetic energy on I and 20% on Fe. Under 40 cm⁻¹ the fit can be off by tens of cm⁻¹, and can hide a weak instability. A mode can be low because its atoms are heavy, so these shares needn't show which atom is held most loosely.", "At 300 K its phonons are strongly damped. Heat then also shifts their frequencies, which is left out, and can change the value by a third or more.", "A separate calculation of its harmonic spectrum, by frozen waves, found no imaginary mode at its own wavevectors.", "The remaining notes are on the crystal's structure and ground state.", "The crystal's relaxation began in space group P-3m1 with 3 atoms in the primitive cell, and didn't keep that symmetry.", "An estimate puts this formula's other structure higher. It rests on a stored DFT result in the DFT code's r²SCAN+U, shifted by a fit to the scale of the DFT code's r²SCAN+U+rVV10. Only the shift depends on a structure that a learned potential relaxed.", "In rougher runs, whose k-points may differ, another magnetic order lies only 1.5 meV per Fe below the one that is given, and has a gap in r²SCAN+U+rVV10 that is about 0.4 eV narrower."]}, "run_times": {"this_property": ["Drawing of randomly displaced supercells: 1 s on 4 vCPUs (AMD EPYC).", "r²SCAN+U+rVV10 single point, 59 runs (spin-polarised): from 6.5 min (30 atoms, 4 k-points) to 49 min (30 atoms, 2×2×2 k-mesh) on 16 vCPUs (AMD EPYC), summing to 21 h.", "r²SCAN+U+rVV10 single point, 5 runs (18 atoms, spin-polarised): from 15 min (3 k-points) to 25 min (4 k-points) on 4 vCPUs (AMD EPYC), summing to 1.8 h.", "r²SCAN+U+rVV10 single point, 52 runs (spin-polarised): from 60 s (24 atoms, 6 k-points) to 3.9 min (30 atoms, 2×2×2 k-mesh) on 16 vCPUs, summing to 98 min.", "r²SCAN+U+rVV10 single point, 44 runs (spin-polarised): from 95 s (18 atoms, 4 k-points) to 6.6 min (24 atoms, 4 k-points) on 4 vCPUs (AMD EPYC), summing to 2.5 h.", "r²SCAN+U+rVV10 single point, with its SCF unconverged, 9 runs (spin-polarised): from 15 min (18 atoms, 2×2×2 k-mesh) to 18 min (24 atoms, 4 k-points) on 4 vCPUs (AMD EPYC), summing to 2.4 h.", "PBEsol+U single point, 4 runs (6 atoms, spin-polarised): from 7 s (36 k-points, light settings) to 17 s (54 k-points) on 4 vCPUs, summing to 48 s.", "PBEsol+U search for the lowest filling of the orbitals, 2 runs (6 atoms, 16 k-points, spin-polarised, light settings): 11 to 75 s each on 4 vCPUs (Intel Xeon).", "PBEsol+U relaxation (6 atoms, 54 k-points, spin-polarised, 7 steps): 29 s on 4 vCPUs (AMD EPYC).", "PBEsol+U relaxation (6 atoms, 240 k-points, spin-polarised, 4 steps): 20 s on 16 vCPUs (AMD EPYC).", "PBEsol+U single point with band energies, 2 runs (6 atoms, 240 k-points, spin-polarised): 13 s (bands at 45 k-points) and 15 s (bands at 200 k-points) on 16 vCPUs (AMD EPYC).", "PBEsol+U DFPT permittivity and Born charges with their ground state (6 atoms, 128 k-points, 240-point k-mesh for the field's response in a reduced basis, 432-point k-mesh for the sum of the electric susceptibility, spin-polarised): 3.0 min on 16 vCPUs (AMD EPYC).", "phono3py and FourPhonon, phonon Boltzmann transport with three-phonon scattering and randomly sampled four-phonon processes, after a fit of force constants to given forces (3 atoms, 6,006 three-phonon q-points): 10 min on 16 vCPUs (AMD EPYC).", "Together these used 385 vCPU-hours."]}}